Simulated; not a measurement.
{"formula": "Rh2CrSi", "space_group": "I4/mmm", "property": "Bader charges", "method": {"name": "r²SCAN, with Bader's analysis of the density", "program": "our DFT code", "known_error": "In our tests on over 100 crystals, our DFT code's and VASP's mean charges of an element differed by 0.01 e in the median, and by about 0.3 e at most, in perchlorates, where our DFT code's match a calculation with all the electrons."}, "notes": ["A Bader charge is not an oxidation state: in a salt it's usually smaller, and in an alloy it also counts how the atoms share the space.", "Our own script averages the atoms' charges, and gives any maximum of the density on a bond between two like atoms of a non-metal or metalloid to those atoms.", "Electrons between the atoms, as in an electride, count as an atom's unless the density has a maximum there.", "The remaining notes are on the crystal's structure and ground state.", "r²SCAN can give a metal moments that are too large, or that the real one lacks, and can choose the wrong order."], "values": {"mean_charges_e": {"Rh": -0.69, "Cr": 0.99, "Si": 0.38}, "mean_basin_volumes_Å3": {"Rh": 15.6, "Cr": 9.3, "Si": 11.8}}, "structure": {"cell": {"a": 3.898, "c": 6.868}, "sites": [["Rh", "4d", 0, 0.5, 0.25], ["Cr", "2a", 0, 0, 0], ["Si", "2b", 0, 0, 0.5]], "relaxed_in": "r²SCAN", "starting_structure": "a calculated one from the Alexandria database"}, "ground_state": {"method": "r²SCAN", "program": "our DFT code", "energy_above_hull_meV_per_atom": 0, "magnetic_order": "antiferromagnetic"}, "run_times": {"this_property": ["Our DFT code, r²SCAN single point with Bader charges (8 atoms, 810 k-points, spin-polarised): 41 s on 4 vCPUs (Intel Xeon)."]}}